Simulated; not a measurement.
{"material": "Pt₃Sn on GaP(001)", "family": "metallic compounds on III–V and II–VI semiconductors", "design": {"semiconductor": "GaP", "face": "(001)", "contact": "Pt3Sn"}, "name": "Pt₃Sn on GaP(001)", "semiconductor": "GaP", "semiconductor_face": "(001)", "contact": "Pt3Sn", "contact_structure": "relaxed from COD 1523555", "contact_space_group": "Pm-3m", "spin": "none, so any magnetic order is left out", "terminating_element": null, "segregated_element": null, "method": "Periodic cells of alternating semiconductor and contact, each with two interfaces and its own orientation of the contact, which takes the strain. The learned potential PET-MAD chose each cell's endings and arrangement. Our DFT code then relaxed all but the semiconductor's middle in r²SCAN (PAW, 480 eV). A barrier joins r²SCAN's Fermi level to the bulk's HSE06 band edges through the electrostatic potential in that middle, with spin–orbit coupling in the valence edge. It and the interface energy are means of the cell's two interfaces. The interface energy is against the bulk semiconductor and the strained contact, whose strain energy is the learned potential's, at the chemical potentials given, which are in the middle of any range that is left free, and against the pure element for any added atoms. That with no reservoir has each cell at the potentials that favour it least, of those that the two crystals allow. A relaxation has settled once its forces are under 0.12 eV/Å and the next step promises under 0.03 eV, or once they are under 0.35 eV/Å and two steps have gained under 0.03 eV.", "check_against_measurements": {"summary": "This method failed its comparison with measurements on such contacts. Against 47 published barriers of cleanly laid contacts on III–V crystals, nearly all pure metals and two on an antimony-covered face, it was 0.30 eV off (root mean square), and 0.19 eV too low on average. The difference between two contacts on one crystal was 0.22 eV off, which is worse than the 0.17 eV of predicting none, though the difference between two semiconductors under one metal did beat that. These compounds, the ordered alloys and interface energies are unchecked. So these values are this method's, and aren't known to be a real contact's.", "properties": {}}, "notes": ["every interface is clean and at 0 K; the search lets the outer 3 to 4 Å of each crystal mix, which for a reactive metal can take up most or all of the contact, as that may be only 11 Å thick", "the search is short and can miss the lowest arrangement, and the barriers have no image lowering or band bending", "the k-mesh is shifted to leave out the zone's centre, so states at a band's very edge aren't sampled; a negative barrier means that the Fermi level lies in the band, and its size is rough", "VASP supplied the band edges' small steps from the k-mesh to the true extrema, and the spin–orbit shift"], "caution": "Some of these results are doubtful; see the notes after them.", "electron_barrier_eV": 1.31, "hole_barrier_eV": 0.92, "hse06_band_gap_eV": 2.23, "interface_energy_J_per_m2": 0.37, "interface_energy_with_no_reservoir_J_per_m2": 0.78, "values_are": "means over the cells", "cells_without_a_result": 0, "barrier_standard_error_eV": 0.1, "barrier_standard_error_is": "from the difference between a cell's two interfaces", "chemical_potentials_against_the_elements_eV": {"Ga": -0.53, "P": -0.53, "Pt": -0.28, "Sn": -0.85}, "cells": [{"contact_face": "(110)", "contact_strains_percent": [1.5, -4.3], "area_angstrom2": 89.1, "formula": "Ga53P54Pt54Sn16", "electron_barrier_eV": 1.56, "hole_barrier_eV": 0.68, "interface_energy_J_per_m2": 0.29, "rough_electron_barriers_at_the_semiconductors_upper_and_lower_faces_from_the_field_in_its_middle_eV": [1.71, 1.41], "k_mesh": [4, 2, 1], "largest_force_eV_per_angstrom": 0.103, "relaxation_settled": true, "thickest_mixed_layer_angstrom": 1.5, "contact_atoms": 70, "contact_atoms_over_3.6_angstrom_from_the_semiconductors": 35, "structure_from_the_learned_potential": {"lattice_angstrom": [[7.707, 0.0, 0.0], [0.0, 11.561, 0.0], [0.903, -1.283, 37.273]], "species": ["Pt", "Pt", "Pt", "Pt", "Pt", "Pt", "Pt", "Pt", "Pt", "Sn", "Sn", "Pt", "Pt", "Sn", "Sn", "Pt", "Ga", "Pt", "Pt", "Pt", "Pt", "Ga", "Pt", "Pt", "Pt", "Pt", "Ga", "Ga", "P", "P", "P", "P", "P", "P", "Ga", "Ga", "Ga", "Ga", "Ga", "Ga", "P", "P", "P", "P", "P", "P", "Ga", "Ga", "Ga", "Ga", "Ga", "Ga", "P", "P", "P", "P", "P", "P", "Ga", "Ga", "Ga", "Ga", "Ga", "Ga", "P", "P", "P", "P", "P", "P", "Ga", "Ga", "Ga", "Ga", "Ga", "Ga", "P", "P", "P", "P", "P", "P", "Ga", "Ga", "Ga", "Ga", "Ga", "Ga", "P", "P", "P", "P", "P", "P", "Ga", "Ga", "Ga", "Ga", "Ga", "Ga", "P", "P", "P", "P", "P", "P", "Ga", "Ga", "Ga", "Ga", "Ga", "Ga", "P", "P", "P", "P", "P", "P", "Ga", "Ga", "Ga", "Ga", "Ga", "Ga", "P", "P", "P", "P", "P", "P", "Pt", "Pt", "Pt", "Pt", "Pt", "Pt", "Ga", "Sn", "Sn", "Sn", "Sn", "Pt", "Pt", "Pt", "Pt", "Pt", "Pt", "Pt", "Pt", "Pt", "Pt", "Pt", "Pt", "Pt", "Pt", "Pt", "Pt", "Sn", "Sn", "Sn", "Sn", "Pt", "Pt", "Pt", "Pt", "Pt", "Pt", "Pt", "Pt", "Pt", "Pt", "Pt", "Pt", "Sn", "Sn", "Sn", "Sn"], "cartesian_positions_angstrom": [[1.035, 11.038, -15.513], [1.038, 8.219, -15.485], [4.964, 11.038, -15.491], [4.976, 8.219, -15.46], [4.819, 2.324, -15.388], [4.819, 5.365, -15.382], [0.938, 5.36, -15.392], [0.937, 2.332, -15.405], [2.821, 3.843, -14.065], [2.892, 0.93, -14.07], [2.893, 6.767, -14.062], [6.679, 3.842, -14.05], [3.081, 9.637, -13.949], [6.77, 0.903, -14.005], [6.773, 6.789, -13.993], [7.135, 9.637, -13.716], [5.089, 9.625, -12.529], [4.788, 2.392, -12.483], [4.783, 5.301, -12.489], [0.94, 5.286, -12.47], [0.943, 2.406, -12.474], [1.444, 9.641, -12.22], [3.527, 11.45, -11.659], [3.526, 7.812, -11.659], [7.538, 7.794, -11.587], [7.527, 11.475, -11.585], [6.724, 3.851, -11.495], [2.888, 3.848, -11.493], [3.926, 1.76, -10.332], [3.93, 5.94, -10.333], [0.092, 5.908, -10.297], [0.088, 1.802, -10.298], [3.632, 9.632, -10.169], [7.496, 9.634, -10.146], [5.808, 5.809, -8.902], [5.804, 1.894, -8.9], [1.97, 5.793, -8.886], [1.965, 1.912, -8.885], [5.584, 9.632, -8.802], [1.741, 9.635, -8.778], [5.81, 3.852, -7.553], [1.97, 3.852, -7.533], [5.774, 7.696, -7.479], [5.771, 0.008, -7.478], [1.923, 7.69, -7.475], [1.92, 0.017, -7.473], [3.848, 0.005, -6.117], [3.889, 3.854, -6.146], [3.85, 7.703, -6.118], [-0.005, 0.005, -6.118], [0.027, 3.854, -6.153], [-0.003, 7.703, -6.119], [3.854, 1.927, -4.769], [3.854, 5.781, -4.769], [3.854, 9.634, -4.769], [0.0, 1.927, -4.769], [0.0, 5.781, -4.769], [0.0, 9.634, -4.769], [5.781, 9.634, -3.406], [5.781, 1.927, -3.406], [5.781, 5.781, -3.406], [1.927, 9.634, -3.406], [1.927, 1.927, -3.406], [1.927, 5.781, -3.406], [5.781, 0.0, -2.044], [5.781, 3.854, -2.044], [5.781, 7.708, -2.044], [1.927, 0.0, -2.044], [1.927, 3.854, -2.044], [1.927, 7.708, -2.044], [0.0, 7.708, -0.681], [0.0, 0.0, -0.681], [0.0, 3.854, -0.681], [3.854, 7.708, -0.681], [3.854, 0.0, -0.681], [3.854, 3.854, -0.681], [0.0, 9.634, 0.681], [0.0, 1.927, 0.681], [0.0, 5.781, 0.681], [3.854, 9.634, 0.681], [3.854, 1.927, 0.681], [3.854, 5.781, 0.681], [1.927, 5.781, 2.044], [1.927, 9.634, 2.044], [1.927, 1.927, 2.044], [5.781, 5.781, 2.044], [5.781, 9.634, 2.044], [5.781, 1.927, 2.044], [1.927, 7.708, 3.406], [1.927, 0.0, 3.406], [1.927, 3.854, 3.406], [5.781, 7.708, 3.406], [5.781, 0.0, 3.406], [5.781, 3.854, 3.406], [3.854, 3.854, 4.769], [3.854, 7.708, 4.769], [3.854, 0.0, 4.769], [7.708, 3.854, 4.769], [7.708, 7.708, 4.769], [7.708, 0.0, 4.769], [3.865, 5.784, 6.124], [3.855, 9.631, 6.128], [3.862, 1.924, 6.123], [7.694, 5.784, 6.124], [7.703, 9.631, 6.128], [7.697, 1.924, 6.122], [1.927, 5.81, 7.472], [1.926, 1.908, 7.477], [1.926, 9.62, 7.5], [5.78, 9.631, 7.512], [5.78, 1.941, 7.518], [5.78, 5.766, 7.529], [1.926, 3.862, 8.769], [1.925, 11.548, 8.848], [5.779, 0.006, 8.869], [5.778, 7.707, 8.876], [1.926, 7.707, 8.874], [5.779, 3.84, 8.915], [3.769, 3.884, 10.22], [0.083, 3.885, 10.219], [0.003, 11.538, 10.222], [3.848, 11.539, 10.224], [7.703, 7.686, 10.256], [3.857, 7.686, 10.258], [0.167, 1.924, 11.572], [3.683, 1.925, 11.574], [3.801, 5.763, 11.63], [0.05, 5.765, 11.629], [3.837, 9.627, 11.622], [0.016, 9.626, 11.621], [5.778, 2.707, 12.433], [5.779, 5.406, 12.76], [1.924, 5.996, 12.914], [1.925, 9.888, 13.0], [5.779, 9.689, 13.022], [1.924, 1.329, 13.071], [5.781, 0.531, 13.354], [3.814, 8.255, 14.476], [0.049, 8.252, 14.467], [3.824, 2.783, 14.517], [0.031, 2.78, 14.515], [3.775, 11.221, 14.501], [0.079, 11.22, 14.501], [3.885, 5.492, 14.626], [7.675, 5.486, 14.626], [5.781, 1.27, 15.815], [1.926, 1.129, 15.948], [5.786, 9.818, 15.962], [1.924, 9.698, 15.964], [5.785, 6.992, 15.997], [1.926, 4.011, 16.071], [1.924, 6.899, 16.034], [5.783, 4.092, 16.139], [-0.006, 8.357, 17.456], [-0.009, 2.534, 17.454], [3.865, 8.358, 17.443], [3.859, 2.534, 17.447], [0.004, 5.465, 17.492], [-0.014, 11.272, 17.389], [3.856, 5.466, 17.483], [3.873, 11.271, 17.378], [1.936, 3.976, 18.966], [1.941, 9.83, 18.83], [5.768, 3.958, 19.004], [5.779, 9.823, 18.85], [1.941, 6.911, 18.897], [1.93, 1.112, 18.911], [5.779, 6.9, 18.895], [5.768, 1.107, 18.927], [-0.002, 5.462, 20.354], [-0.004, 11.234, 20.338], [3.854, 5.477, 20.379], [3.849, 11.225, 20.361], [-0.01, 2.544, 20.355], [0.022, 8.357, 20.324], [3.835, 2.543, 20.376], [3.882, 8.358, 20.349]]}, "structure_relaxed_in_r2scan": {"lattice_angstrom": [[7.707, 0.0, 0.0], [0.0, 11.561, 0.0], [0.434, -1.248, 37.673]], "species": ["Pt", "Pt", "Pt", "Pt", "Pt", "Pt", "Pt", "Pt", "Pt", "Sn", "Sn", "Pt", "Pt", "Sn", "Sn", "Pt", "Ga", "Pt", "Pt", "Pt", "Pt", "Ga", "Pt", "Pt", "Pt", "Pt", "Ga", "Ga", "P", "P", "P", "P", "P", "P", "Ga", "Ga", "Ga", "Ga", "Ga", "Ga", "P", "P", "P", "P", "P", "P", "Ga", "Ga", "Ga", "Ga", "Ga", "Ga", "P", "P", "P", "P", "P", "P", "Ga", "Ga", "Ga", "Ga", "Ga", "Ga", "P", "P", "P", "P", "P", "P", "Ga", "Ga", "Ga", "Ga", "Ga", "Ga", "P", "P", "P", "P", "P", "P", "Ga", "Ga", "Ga", "Ga", "Ga", "Ga", "P", "P", "P", "P", "P", "P", "Ga", "Ga", "Ga", "Ga", "Ga", "Ga", "P", "P", "P", "P", "P", "P", "Ga", "Ga", "Ga", "Ga", "Ga", "Ga", "P", "P", "P", "P", "P", "P", "Ga", "Ga", "Ga", "Ga", "Ga", "Ga", "P", "P", "P", "P", "P", "P", "Pt", "Pt", "Pt", "Pt", "Pt", "Pt", "Ga", "Sn", "Sn", "Sn", "Sn", "Pt", "Pt", "Pt", "Pt", "Pt", "Pt", "Pt", "Pt", "Pt", "Pt", "Pt", "Pt", "Pt", "Pt", "Pt", "Pt", "Sn", "Sn", "Sn", "Sn", "Pt", "Pt", "Pt", "Pt", "Pt", "Pt", "Pt", "Pt", "Pt", "Pt", "Pt", "Pt", "Sn", "Sn", "Sn", "Sn"], "cartesian_positions_angstrom": [[1.519, 10.975, -15.817], [1.508, 8.278, -15.773], [5.36, 10.977, -15.793], [5.379, 8.276, -15.783], [5.38, 2.128, -15.613], [5.356, 5.545, -15.712], [1.529, 5.567, -15.68], [1.502, 2.136, -15.702], [3.435, 3.842, -14.707], [3.41, 0.798, -14.287], [3.459, 6.917, -14.299], [7.326, 3.878, -14.709], [3.488, 9.638, -13.981], [7.322, 0.777, -14.291], [7.279, 6.894, -14.294], [7.342, 9.625, -13.981], [5.442, 9.669, -12.48], [3.497, 2.514, -12.253], [3.668, 5.194, -12.287], [-0.374, 5.19, -12.254], [-0.204, 2.511, -12.282], [1.588, 9.591, -12.48], [3.628, 11.363, -11.641], [3.662, 7.905, -11.646], [7.484, 7.902, -11.64], [7.515, 11.36, -11.649], [5.444, 3.663, -13.174], [1.592, 4.029, -13.111], [3.784, 1.593, -10.22], [3.807, 6.105, -10.232], [-0.072, 6.11, -10.22], [-0.05, 1.597, -10.229], [3.772, 9.632, -10.115], [7.625, 9.633, -10.115], [5.732, 5.849, -8.883], [5.736, 1.868, -8.912], [1.882, 5.836, -8.916], [1.879, 1.858, -8.886], [5.701, 9.636, -8.763], [1.847, 9.63, -8.763], [5.748, 3.852, -7.588], [1.894, 3.854, -7.59], [5.744, 7.706, -7.437], [5.744, 0.013, -7.449], [1.89, 7.691, -7.452], [1.89, -0.0, -7.439], [3.826, 0.001, -6.103], [3.829, 3.853, -6.178], [3.819, 7.706, -6.103], [-0.033, 0.001, -6.102], [-0.025, 3.854, -6.178], [-0.028, 7.706, -6.103], [3.854, 1.927, -4.769], [3.854, 5.781, -4.769], [3.854, 9.634, -4.769], [0.0, 1.927, -4.769], [0.0, 5.781, -4.769], [0.0, 9.634, -4.769], [5.781, 9.634, -3.406], [5.781, 1.927, -3.406], [5.781, 5.781, -3.406], [1.927, 9.634, -3.406], [1.927, 1.927, -3.406], [1.927, 5.781, -3.406], [5.781, 0.0, -2.044], [5.781, 3.854, -2.044], [5.781, 7.708, -2.044], [1.927, 0.0, -2.044], [1.927, 3.854, -2.044], [1.927, 7.708, -2.044], [0.0, 7.708, -0.681], [0.0, 0.0, -0.681], [0.0, 3.854, -0.681], [3.854, 7.708, -0.681], [3.854, 0.0, -0.681], [3.854, 3.854, -0.681], [0.0, 9.634, 0.681], [0.0, 1.927, 0.681], [0.0, 5.781, 0.681], [3.854, 9.634, 0.681], [3.854, 1.927, 0.681], [3.854, 5.781, 0.681], [1.927, 5.781, 2.044], [1.927, 9.634, 2.044], [1.927, 1.927, 2.044], [5.781, 5.781, 2.044], [5.781, 9.634, 2.044], [5.781, 1.927, 2.044], [1.927, 7.708, 3.406], [1.927, 0.0, 3.406], [1.927, 3.854, 3.406], [5.781, 7.708, 3.406], [5.781, 0.0, 3.406], [5.781, 3.854, 3.406], [3.854, 3.854, 4.769], [3.854, 7.708, 4.769], [3.854, 0.0, 4.769], [7.708, 3.854, 4.769], [7.708, 7.708, 4.769], [7.708, 0.0, 4.769], [3.871, 5.786, 6.126], [3.857, 9.635, 6.139], [3.864, 1.914, 6.128], [7.692, 5.786, 6.126], [7.707, 9.634, 6.139], [7.699, 1.914, 6.128], [1.928, 5.813, 7.453], [1.928, 1.896, 7.468], [1.928, 9.611, 7.507], [5.782, 9.623, 7.516], [5.782, 1.921, 7.512], [5.782, 5.767, 7.526], [1.928, 3.86, 8.736], [1.93, 11.542, 8.868], [5.783, -0.007, 8.898], [5.783, 7.707, 8.886], [1.93, 7.697, 8.88], [5.782, 3.825, 8.882], [3.774, 3.872, 10.166], [0.084, 3.871, 10.167], [0.015, 11.527, 10.254], [3.845, 11.528, 10.254], [7.709, 7.652, 10.258], [3.857, 7.653, 10.258], [0.183, 1.949, 11.563], [3.678, 1.95, 11.562], [3.83, 5.718, 11.59], [0.032, 5.718, 11.59], [3.832, 9.585, 11.647], [0.033, 9.585, 11.648], [5.785, 2.684, 12.411], [5.785, 5.452, 12.787], [1.931, 5.764, 12.844], [1.933, 9.877, 13.034], [5.786, 9.724, 12.991], [1.931, 1.36, 13.059], [5.789, 0.541, 13.399], [3.805, 8.283, 14.53], [0.06, 8.286, 14.533], [3.819, 2.869, 14.468], [0.048, 2.873, 14.467], [3.778, 11.242, 14.535], [0.086, 11.228, 14.537], [3.883, 5.552, 14.633], [7.689, 5.55, 14.634], [5.792, 1.329, 15.808], [1.926, 1.196, 15.933], [5.779, 9.83, 15.986], [1.939, 9.728, 16.006], [5.79, 7.034, 16.037], [1.937, 4.046, 16.095], [1.93, 6.926, 16.108], [5.783, 4.118, 16.129], [-0.001, 8.41, 17.516], [0.005, 2.57, 17.474], [3.87, 8.393, 17.52], [3.862, 2.56, 17.472], [-0.002, 5.499, 17.518], [-0.005, 11.315, 17.404], [3.869, 5.507, 17.519], [3.868, 11.32, 17.401], [1.938, 4.023, 19.041], [1.943, 9.916, 18.855], [5.778, 3.986, 19.062], [5.781, 9.888, 18.869], [1.925, 6.977, 18.965], [1.928, 1.165, 18.987], [5.8, 6.944, 18.936], [5.79, 1.136, 18.981], [0.012, 5.527, 20.403], [-0.002, 11.238, 20.4], [3.863, 5.549, 20.396], [3.874, 11.252, 20.406], [0.005, 2.57, 20.333], [0.013, 8.41, 20.402], [3.851, 2.566, 20.335], [3.874, 8.4, 20.402]]}}, {"contact_face": "(100)", "contact_strains_percent": [-4.3, -4.3], "area_angstrom2": 59.4, "formula": "Ga32P36Pt41Sn12", "electron_barrier_eV": 1.25, "hole_barrier_eV": 0.99, "interface_energy_J_per_m2": 0.22, "rough_electron_barriers_at_the_semiconductors_upper_and_lower_faces_from_the_field_in_its_middle_eV": [1.59, 0.9], "k_mesh": [4, 4, 1], "largest_force_eV_per_angstrom": 0.091, "relaxation_settled": true, "thickest_mixed_layer_angstrom": 0.0, "contact_atoms": 53, "contact_atoms_over_3.6_angstrom_from_the_semiconductors": 36, "structure_from_the_learned_potential": {"lattice_angstrom": [[7.707, 0.0, 0.0], [0.0, 7.707, 0.0], [-3.872, -0.013, 37.334]], "species": ["Sn", "Sn", "Sn", "Sn", "Pt", "Pt", "Pt", "Pt", "Pt", "Pt", "Pt", "Pt", "Pt", "Pt", "Pt", "Pt", "P", "P", "P", "P", "Ga", "Ga", "Ga", "Ga", "P", "P", "P", "P", "Ga", "Ga", "Ga", "Ga", "P", "P", "P", "P", "Ga", "Ga", "Ga", "Ga", "P", "P", "P", "P", "Ga", "Ga", "Ga", "Ga", "P", "P", "P", "P", "Ga", "Ga", "Ga", "Ga", "P", "P", "P", "P", "Ga", "Ga", "Ga", "Ga", "P", "P", "P", "P", "Ga", "Ga", "Ga", "Ga", "P", "P", "P", "P", "Ga", "Ga", "Ga", "Ga", "P", "P", "P", "P", "Pt", "Pt", "Pt", "Pt", "Pt", "Pt", "Pt", "Pt", "Pt", "Sn", "Sn", "Sn", "Sn", "Pt", "Pt", "Pt", "Pt", "Pt", "Pt", "Pt", "Pt", "Pt", "Sn", "Pt", "Sn", "Pt", "Sn", "Pt", "Sn", "Pt", "Pt", "Pt", "Pt", "Pt", "Pt", "Pt", "Pt"], "cartesian_positions_angstrom": [[1.933, 3.856, -13.936], [5.785, 7.71, -13.934], [1.952, 0.009, -13.934], [5.804, 3.863, -13.936], [3.875, 1.948, -13.946], [7.715, 1.921, -13.941], [3.862, 5.773, -13.946], [0.021, 5.8, -13.942], [1.938, 1.926, -11.878], [5.79, 5.78, -11.878], [3.865, 3.853, -11.571], [3.864, -0.001, -11.564], [0.011, -0.001, -11.571], [7.718, 3.852, -11.57], [1.938, 5.78, -11.871], [5.79, 1.926, -11.87], [3.854, 1.93, -10.265], [7.708, 5.782, -10.267], [3.856, 5.778, -10.265], [0.003, 1.926, -10.267], [5.783, 1.924, -8.833], [1.929, 5.777, -8.833], [5.782, 5.778, -8.834], [1.928, 1.924, -8.834], [5.782, 3.851, -7.491], [5.782, -0.003, -7.491], [1.929, 7.705, -7.491], [1.929, 3.85, -7.49], [3.856, 3.855, -6.121], [3.856, 0.001, -6.122], [0.002, 3.854, -6.122], [0.002, 0.001, -6.122], [3.854, 5.781, -4.769], [3.854, 1.927, -4.769], [0.0, 5.781, -4.769], [0.0, 1.927, -4.769], [5.781, 1.927, -3.406], [5.781, 5.781, -3.406], [1.927, 1.927, -3.406], [1.927, 5.781, -3.406], [5.781, 3.854, -2.044], [5.781, 0.0, -2.044], [1.927, 3.854, -2.044], [1.927, 0.0, -2.044], [0.0, 0.0, -0.681], [0.0, 3.854, -0.681], [3.854, 0.0, -0.681], [3.854, 3.854, -0.681], [0.0, 1.927, 0.681], [0.0, 5.781, 0.681], [3.854, 1.927, 0.681], [3.854, 5.781, 0.681], [1.927, 5.781, 2.044], [1.927, 1.927, 2.044], [5.781, 5.781, 2.044], [5.781, 1.927, 2.044], [1.927, 0.0, 3.406], [1.927, 3.854, 3.406], [5.781, 0.0, 3.406], [5.781, 3.854, 3.406], [3.854, 3.854, 4.769], [3.854, 0.0, 4.769], [7.708, 3.854, 4.769], [7.708, 0.0, 4.769], [3.852, 5.775, 6.124], [3.851, 1.931, 6.124], [7.707, 5.774, 6.132], [7.707, 1.932, 6.133], [5.774, 1.947, 7.495], [1.931, 1.947, 7.498], [5.775, 5.761, 7.496], [1.931, 5.762, 7.498], [5.748, -0.001, 8.821], [1.957, 7.707, 8.824], [5.74, 3.853, 8.887], [1.962, 3.854, 8.888], [-0.002, 7.706, 10.1], [-0.002, 3.849, 10.171], [3.853, 7.704, 10.246], [3.851, 3.851, 10.352], [-0.001, 1.828, 11.594], [-0.001, 5.873, 11.597], [3.851, 1.866, 11.651], [3.853, 5.834, 11.653], [-0.0, 3.85, 12.869], [1.936, 1.814, 12.921], [5.766, 1.819, 12.919], [5.766, 5.882, 12.921], [1.937, 5.885, 12.923], [3.849, 1.916, 14.991], [3.855, 5.79, 14.993], [0.001, 1.959, 14.996], [-0.006, 5.746, 14.995], [1.994, 3.854, 14.866], [5.709, 3.85, 14.863], [5.788, 0.0, 14.885], [1.914, 7.704, 14.89], [1.925, 5.773, 17.023], [3.849, 3.85, 17.12], [1.925, 1.926, 17.037], [3.852, 7.704, 17.106], [5.776, 5.771, 17.037], [-0.002, 3.85, 17.106], [5.775, 1.93, 17.023], [-0.005, 7.704, 17.021], [3.834, 5.763, 19.193], [1.905, 3.839, 19.168], [3.866, 1.937, 19.193], [1.937, 7.715, 19.158], [0.012, 5.812, 19.167], [5.796, 3.861, 19.168], [-0.019, 1.888, 19.167], [5.765, 7.692, 19.158], [1.922, 5.776, 21.32], [3.849, 3.849, 21.285], [1.922, 1.92, 21.302], [3.85, 7.702, 21.265], [5.778, 5.775, 21.302], [-0.004, 3.849, 21.245], [5.778, 1.922, 21.32], [-0.005, 7.703, 21.281]]}, "structure_relaxed_in_r2scan": {"lattice_angstrom": [[7.707, 0.0, 0.0], [0.0, 7.707, 0.0], [-3.862, -0.003, 37.357]], "species": ["Sn", "Sn", "Sn", "Sn", "Pt", "Pt", "Pt", "Pt", "Pt", "Pt", "Pt", "Pt", "Pt", "Pt", "Pt", "Pt", "P", "P", "P", "P", "Ga", "Ga", "Ga", "Ga", "P", "P", "P", "P", "Ga", "Ga", "Ga", "Ga", "P", "P", "P", "P", "Ga", "Ga", "Ga", "Ga", "P", "P", "P", "P", "Ga", "Ga", "Ga", "Ga", "P", "P", "P", "P", "Ga", "Ga", "Ga", "Ga", "P", "P", "P", "P", "Ga", "Ga", "Ga", "Ga", "P", "P", "P", "P", "Ga", "Ga", "Ga", "Ga", "P", "P", "P", "P", "Ga", "Ga", "Ga", "Ga", "P", "P", "P", "P", "Pt", "Pt", "Pt", "Pt", "Pt", "Pt", "Pt", "Pt", "Pt", "Sn", "Sn", "Sn", "Sn", "Pt", "Pt", "Pt", "Pt", "Pt", "Pt", "Pt", "Pt", "Pt", "Sn", "Pt", "Sn", "Pt", "Sn", "Pt", "Sn", "Pt", "Pt", "Pt", "Pt", "Pt", "Pt", "Pt", "Pt"], "cartesian_positions_angstrom": [[1.912, 3.853, -13.926], [5.763, 7.707, -13.919], [1.952, 0.003, -13.919], [5.803, 3.857, -13.925], [3.863, 1.97, -13.927], [7.705, 1.905, -13.918], [3.851, 5.74, -13.927], [0.009, 5.805, -13.918], [1.932, 1.922, -11.881], [5.782, 5.787, -11.881], [3.857, 3.854, -11.554], [3.857, 0.0, -11.531], [0.003, 0.0, -11.543], [7.711, 3.854, -11.556], [1.932, 5.787, -11.87], [5.782, 1.922, -11.87], [3.852, 1.938, -10.268], [7.706, 5.779, -10.27], [3.859, 5.771, -10.268], [0.005, 1.929, -10.27], [5.783, 1.928, -8.85], [1.927, 5.78, -8.85], [5.783, 5.78, -8.842], [1.927, 1.928, -8.842], [5.781, 3.852, -7.502], [5.781, 0.001, -7.504], [1.927, 7.706, -7.504], [1.927, 3.855, -7.502], [3.854, 3.854, -6.132], [3.854, 0.0, -6.134], [0.0, 3.854, -6.132], [0.0, 0.0, -6.133], [3.854, 5.781, -4.769], [3.854, 1.927, -4.769], [0.0, 5.781, -4.769], [0.0, 1.927, -4.769], [5.781, 1.927, -3.406], [5.781, 5.781, -3.406], [1.927, 1.927, -3.406], [1.927, 5.781, -3.406], [5.781, 3.854, -2.044], [5.781, 0.0, -2.044], [1.927, 3.854, -2.044], [1.927, 0.0, -2.044], [0.0, 0.0, -0.681], [0.0, 3.854, -0.681], [3.854, 0.0, -0.681], [3.854, 3.854, -0.681], [0.0, 1.927, 0.681], [0.0, 5.781, 0.681], [3.854, 1.927, 0.681], [3.854, 5.781, 0.681], [1.927, 5.781, 2.044], [1.927, 1.927, 2.044], [5.781, 5.781, 2.044], [5.781, 1.927, 2.044], [1.927, 0.0, 3.406], [1.927, 3.854, 3.406], [5.781, 0.0, 3.406], [5.781, 3.854, 3.406], [3.854, 3.854, 4.769], [3.854, 0.0, 4.769], [7.708, 3.854, 4.769], [7.708, 0.0, 4.769], [3.852, 5.782, 6.124], [3.852, 1.926, 6.124], [7.706, 5.778, 6.132], [7.706, 1.929, 6.132], [5.775, 1.935, 7.498], [1.93, 1.935, 7.498], [5.775, 5.772, 7.498], [1.93, 5.773, 7.498], [5.756, -0.0, 8.847], [1.946, 7.707, 8.847], [5.741, 3.854, 8.862], [1.962, 3.854, 8.862], [-0.003, 7.707, 10.152], [-0.002, 3.853, 10.139], [3.851, 7.708, 10.25], [3.851, 3.854, 10.31], [-0.004, 1.911, 11.559], [-0.004, 5.796, 11.559], [3.85, 1.893, 11.619], [3.85, 5.814, 11.618], [-0.003, 3.853, 13.015], [1.941, 1.84, 12.908], [5.758, 1.841, 12.908], [5.758, 5.865, 12.908], [1.942, 5.866, 12.908], [3.85, 1.904, 14.999], [3.85, 5.802, 14.999], [-0.004, 1.949, 15.006], [-0.005, 5.757, 15.006], [2.016, 3.853, 14.898], [5.684, 3.853, 14.898], [5.788, -0.001, 14.84], [1.911, 7.707, 14.842], [1.93, 5.775, 17.034], [3.849, 3.853, 17.184], [1.93, 1.93, 17.037], [3.85, 7.706, 17.134], [5.768, 5.774, 17.038], [-0.004, 3.853, 17.176], [5.768, 1.931, 17.034], [-0.005, 7.706, 16.968], [3.84, 5.756, 19.243], [1.89, 3.847, 19.18], [3.857, 1.949, 19.243], [1.955, 7.712, 19.164], [0.003, 5.877, 19.181], [5.808, 3.857, 19.179], [-0.013, 1.828, 19.181], [5.742, 7.7, 19.164], [1.916, 5.777, 21.37], [3.849, 3.852, 21.318], [1.916, 1.927, 21.358], [3.849, 7.706, 21.289], [5.781, 5.777, 21.358], [-0.005, 3.852, 21.209], [5.781, 1.927, 21.369], [-0.005, 7.706, 21.337]]}}, {"contact_face": "(110)", "contact_strains_percent": [1.5, -4.3], "area_angstrom2": 89.1, "formula": "Ga54P48Pt57Sn16", "electron_barrier_eV": 1.25, "hole_barrier_eV": 0.99, "interface_energy_J_per_m2": 0.55, "rough_electron_barriers_at_the_semiconductors_upper_and_lower_faces_from_the_field_in_its_middle_eV": [1.19, 1.3], "depth_of_the_deepest_atom_whose_bonding_differs_from_the_bulks_angstrom": 4.1, "k_mesh": [6, 2, 1], "largest_force_eV_per_angstrom": 0.105, "relaxation_settled": true, "thickest_mixed_layer_angstrom": 2.9, "contact_atoms": 73, "contact_atoms_over_3.6_angstrom_from_the_semiconductors": 36, "structure_from_the_learned_potential": {"lattice_angstrom": [[3.854, 3.854, 0.0], [-11.561, 11.561, 0.0], [-4.054, 3.709, 36.579]], "species": ["Pt", "Pt", "Pt", "Pt", "Pt", "Pt", "Pt", "Pt", "Sn", "Sn", "Pt", "Pt", "Sn", "Pt", "Pt", "Sn", "Ga", "Pt", "Pt", "Pt", "Ga", "Ga", "Pt", "P", "Pt", "Ga", "Ga", "Ga", "P", "Pt", "P", "Pt", "P", "P", "P", "Ga", "Ga", "Ga", "Ga", "Ga", "Ga", "P", "P", "P", "P", "P", "P", "Ga", "Ga", "Ga", "Ga", "Ga", "Ga", "P", "P", "P", "P", "P", "P", "Ga", "Ga", "Ga", "Ga", "Ga", "Ga", "P", "P", "P", "P", "P", "P", "Ga", "Ga", "Ga", "Ga", "Ga", "Ga", "P", "P", "P", "P", "P", "P", "Ga", "Ga", "Ga", "Ga", "Ga", "Ga", "P", "P", "P", "P", "P", "P", "Ga", "Ga", "Ga", "Ga", "Ga", "Ga", "P", "P", "P", "P", "P", "P", "Ga", "Ga", "Ga", "Ga", "Ga", "Ga", "P", "P", "P", "P", "P", "P", "Pt", "Ga", "Pt", "Pt", "Pt", "Pt", "Ga", "Ga", "Pt", "Pt", "Ga", "Pt", "Pt", "Ga", "Ga", "Pt", "Pt", "Pt", "Pt", "Pt", "Sn", "Sn", "Sn", "Sn", "Pt", "Pt", "Pt", "Pt", "Pt", "Pt", "Pt", "Pt", "Pt", "Pt", "Pt", "Pt", "Sn", "Sn", "Sn", "Sn", "Pt", "Pt", "Pt", "Pt", "Pt", "Pt", "Pt", "Pt", "Pt", "Pt", "Pt", "Pt", "Sn", "Sn", "Sn", "Sn"], "cartesian_positions_angstrom": [[-1.867, 4.349, -16.093], [0.667, 1.472, -15.906], [-6.056, 12.156, -15.859], [-0.025, 6.276, -16.039], [-4.705, 7.285, -15.823], [2.574, 3.378, -15.837], [-7.774, 10.007, -15.617], [-3.027, 9.483, -15.483], [-2.316, 6.839, -14.667], [-8.571, 12.395, -14.634], [-4.098, 4.759, -14.379], [-6.678, 14.356, -14.211], [-5.59, 9.299, -14.189], [0.312, 4.289, -14.095], [-4.331, 11.566, -13.821], [-2.189, 2.868, -13.926], [2.628, 3.475, -13.287], [0.399, 1.684, -13.204], [-5.592, 6.771, -13.18], [-7.962, 10.341, -12.763], [-6.385, 12.326, -12.572], [-1.44, 8.31, -12.191], [-2.631, 5.962, -12.137], [-0.566, 4.756, -11.928], [1.778, 5.23, -11.692], [-9.853, 11.609, -11.74], [-7.357, 7.351, -11.537], [-4.317, 7.523, -11.28], [-0.265, 2.692, -11.067], [2.052, 2.405, -10.974], [-7.208, 13.696, -10.738], [-0.35, 6.677, -10.522], [-7.595, 9.5, -10.505], [-3.879, 9.446, -10.059], [-3.823, 5.182, -10.038], [1.569, 5.875, -9.121], [-9.493, 9.582, -9.026], [-5.856, 9.669, -8.884], [-1.888, 5.8, -8.784], [-1.913, 9.56, -8.751], [-9.589, 13.51, -8.656], [1.923, 3.98, -7.542], [-1.846, 3.794, -7.534], [-9.608, 11.491, -7.524], [-5.799, 11.595, -7.537], [-5.822, 7.719, -7.514], [-1.954, 7.675, -7.374], [-7.73, 7.698, -6.14], [-7.693, 11.568, -6.128], [0.057, 7.703, -6.136], [-3.905, 7.711, -6.1], [-0.001, 0.015, -6.144], [0.02, 3.849, -6.125], [-7.708, 9.634, -4.769], [-7.708, 13.488, -4.769], [-3.854, 5.781, -4.769], [-3.854, 9.634, -4.769], [0.0, 1.927, -4.769], [0.0, 5.781, -4.769], [-5.781, 5.781, -3.406], [-5.781, 9.634, -3.406], [1.927, 5.781, -3.406], [-1.927, 5.781, -3.406], [-9.634, 9.634, -3.406], [1.927, 1.927, -3.406], [-5.781, 7.708, -2.044], [-5.781, 11.561, -2.044], [-1.927, 3.854, -2.044], [-1.927, 7.708, -2.044], [-9.634, 11.561, -2.044], [1.927, 3.854, -2.044], [0.0, 7.708, -0.681], [-3.854, 7.708, -0.681], [0.0, 0.0, -0.681], [0.0, 3.854, -0.681], [-3.854, 11.561, -0.681], [-7.708, 11.561, -0.681], [-3.854, 5.781, 0.681], [-3.854, 9.634, 0.681], [0.0, 1.927, 0.681], [0.0, 5.781, 0.681], [-7.708, 9.634, 0.681], [-7.708, 13.488, 0.681], [1.927, 5.781, 2.044], [-1.927, 5.781, 2.044], [-9.634, 9.634, 2.044], [1.927, 1.927, 2.044], [-5.781, 5.781, 2.044], [-5.781, 9.634, 2.044], [-1.927, 3.854, 3.406], [-1.927, 7.708, 3.406], [-9.634, 11.561, 3.406], [1.927, 3.854, 3.406], [-5.781, 7.708, 3.406], [-5.781, 11.561, 3.406], [0.0, 0.0, 4.769], [0.0, 3.854, 4.769], [-3.854, 11.561, 4.769], [-7.708, 11.561, 4.769], [0.0, 7.708, 4.769], [-3.854, 7.708, 4.769], [0.004, 1.919, 6.171], [0.011, 5.784, 6.182], [-7.798, 9.652, 6.172], [-7.683, 13.5, 6.18], [-3.795, 5.758, 6.067], [-3.859, 9.639, 6.081], [-1.869, 9.539, 7.341], [1.942, 1.918, 7.472], [-5.805, 9.599, 7.406], [-1.954, 5.848, 7.547], [-1.913, 2.072, 7.571], [-5.821, 13.443, 7.683], [-5.644, 7.62, 8.621], [-2.121, 7.795, 8.872], [-5.732, 11.408, 8.944], [-2.017, 3.99, 8.996], [1.832, 4.456, 9.488], [-9.76, 11.371, 9.431], [2.101, 2.112, 9.853], [-3.571, 10.767, 9.937], [-4.034, 8.126, 10.135], [-0.238, 7.457, 10.12], [-0.269, 4.652, 10.446], [-0.048, 0.311, 10.714], [-6.874, 10.245, 10.803], [-4.14, 5.82, 10.964], [-1.873, 2.398, 11.068], [-5.216, 12.309, 11.253], [-7.484, 13.235, 11.508], [-9.001, 11.199, 11.656], [-6.192, 8.158, 11.936], [0.473, 2.71, 11.953], [-1.509, 6.471, 12.026], [-4.13, 9.864, 12.216], [-3.714, 7.191, 12.994], [-9.267, 13.416, 13.35], [-0.715, 4.463, 13.35], [-6.675, 10.727, 13.376], [-11.33, 11.55, 13.611], [1.221, 6.449, 13.592], [-1.928, 9.459, 13.562], [-4.597, 12.557, 13.746], [-1.245, 7.078, 14.574], [-9.021, 11.04, 14.952], [1.707, 4.153, 14.928], [-5.963, 8.05, 14.828], [-3.153, 5.127, 14.853], [-0.212, 2.24, 15.069], [-7.076, 12.949, 15.086], [-4.273, 10.167, 14.951], [1.146, 6.563, 16.377], [-1.806, 9.394, 16.261], [-4.614, 12.535, 16.539], [-7.542, 15.303, 16.546], [-0.799, 4.666, 16.271], [-3.67, 7.487, 16.232], [-6.572, 10.562, 16.333], [-9.459, 13.383, 16.518], [-0.432, 2.18, 18.047], [-3.275, 5.105, 17.765], [-5.978, 8.03, 17.651], [-8.97, 11.1, 17.912], [1.49, 4.132, 17.841], [-1.3, 6.996, 17.674], [-4.104, 10.025, 17.726], [-7.004, 12.991, 18.057], [-0.902, 4.647, 19.192], [-3.621, 7.581, 19.119], [-6.517, 10.458, 19.072], [-9.464, 13.429, 19.455], [0.981, 6.631, 19.355], [-1.734, 9.476, 19.172], [-4.638, 12.44, 19.368], [-7.532, 15.32, 19.445]]}, "structure_relaxed_in_r2scan": {"lattice_angstrom": [[3.854, 3.854, 0.0], [-11.561, 11.561, 0.0], [-4.151, 3.68, 36.675]], "species": ["Pt", "Pt", "Pt", "Pt", "Pt", "Pt", "Pt", "Pt", "Sn", "Sn", "Pt", "Pt", "Sn", "Pt", "Pt", "Sn", "Ga", "Pt", "Pt", "Pt", "Ga", "Ga", "Pt", "P", "Pt", "Ga", "Ga", "Ga", "P", "Pt", "P", "Pt", "P", "P", "P", "Ga", "Ga", "Ga", "Ga", "Ga", "Ga", "P", "P", "P", "P", "P", "P", "Ga", "Ga", "Ga", "Ga", "Ga", "Ga", "P", "P", "P", "P", "P", "P", "Ga", "Ga", "Ga", "Ga", "Ga", "Ga", "P", "P", "P", "P", "P", "P", "Ga", "Ga", "Ga", "Ga", "Ga", "Ga", "P", "P", "P", "P", "P", "P", "Ga", "Ga", "Ga", "Ga", "Ga", "Ga", "P", "P", "P", "P", "P", "P", "Ga", "Ga", "Ga", "Ga", "Ga", "Ga", "P", "P", "P", "P", "P", "P", "Ga", "Ga", "Ga", "Ga", "Ga", "Ga", "P", "P", "P", "P", "P", "P", "Pt", "Ga", "Pt", "Pt", "Pt", "Pt", "Ga", "Ga", "Pt", "Pt", "Ga", "Pt", "Pt", "Ga", "Ga", "Pt", "Pt", "Pt", "Pt", "Pt", "Sn", "Sn", "Sn", "Sn", "Pt", "Pt", "Pt", "Pt", "Pt", "Pt", "Pt", "Pt", "Pt", "Pt", "Pt", "Pt", "Sn", "Sn", "Sn", "Sn", "Pt", "Pt", "Pt", "Pt", "Pt", "Pt", "Pt", "Pt", "Pt", "Pt", "Pt", "Pt", "Sn", "Sn", "Sn", "Sn"], "cartesian_positions_angstrom": [[-1.761, 4.385, -16.151], [0.827, 1.463, -15.988], [-5.937, 12.202, -15.904], [0.076, 6.303, -16.049], [-4.695, 7.213, -15.914], [2.732, 3.378, -15.875], [-7.654, 10.073, -15.62], [-3.027, 9.426, -15.534], [-2.21, 6.941, -14.761], [-8.492, 12.42, -14.624], [-3.911, 4.825, -14.391], [-6.61, 14.364, -14.228], [-5.5, 9.283, -14.209], [0.268, 4.41, -13.951], [-4.24, 11.555, -13.846], [-2.06, 2.907, -13.952], [2.615, 3.527, -13.369], [0.452, 1.689, -13.285], [-5.532, 6.743, -13.251], [-7.89, 10.293, -12.762], [-6.292, 12.292, -12.596], [-1.232, 8.3, -12.238], [-2.39, 6.011, -12.287], [-0.434, 4.747, -11.732], [1.891, 5.268, -11.688], [-9.831, 11.591, -11.792], [-7.265, 7.32, -11.546], [-4.204, 7.363, -11.299], [-0.2, 2.674, -10.913], [2.102, 2.357, -11.034], [-7.157, 13.677, -10.791], [-0.299, 6.703, -10.469], [-7.573, 9.461, -10.508], [-3.855, 9.38, -10.121], [-3.843, 5.244, -9.99], [1.615, 5.918, -9.081], [-9.489, 9.568, -9.029], [-5.82, 9.638, -8.914], [-1.872, 5.797, -8.78], [-1.94, 9.528, -8.729], [-9.588, 13.52, -8.7], [1.929, 3.986, -7.56], [-1.85, 3.817, -7.504], [-9.607, 11.498, -7.544], [-5.785, 11.57, -7.55], [-5.827, 7.706, -7.511], [-1.968, 7.66, -7.349], [-7.73, 7.699, -6.144], [-7.692, 11.565, -6.144], [0.048, 7.706, -6.135], [-3.918, 7.706, -6.1], [0.002, 0.014, -6.157], [0.032, 3.849, -6.129], [-7.708, 9.634, -4.769], [-7.708, 13.488, -4.769], [-3.854, 5.781, -4.769], [-3.854, 9.634, -4.769], [0.0, 1.927, -4.769], [0.0, 5.781, -4.769], [-5.781, 5.781, -3.406], [-5.781, 9.634, -3.406], [1.927, 5.781, -3.406], [-1.927, 5.781, -3.406], [-9.634, 9.634, -3.406], [1.927, 1.927, -3.406], [-5.781, 7.708, -2.044], [-5.781, 11.561, -2.044], [-1.927, 3.854, -2.044], [-1.927, 7.708, -2.044], [-9.634, 11.561, -2.044], [1.927, 3.854, -2.044], [0.0, 7.708, -0.681], [-3.854, 7.708, -0.681], [0.0, 0.0, -0.681], [0.0, 3.854, -0.681], [-3.854, 11.561, -0.681], [-7.708, 11.561, -0.681], [-3.854, 5.781, 0.681], [-3.854, 9.634, 0.681], [0.0, 1.927, 0.681], [0.0, 5.781, 0.681], [-7.708, 9.634, 0.681], [-7.708, 13.488, 0.681], [1.927, 5.781, 2.044], [-1.927, 5.781, 2.044], [-9.634, 9.634, 2.044], [1.927, 1.927, 2.044], [-5.781, 5.781, 2.044], [-5.781, 9.634, 2.044], [-1.927, 3.854, 3.406], [-1.927, 7.708, 3.406], [-9.634, 11.561, 3.406], [1.927, 3.854, 3.406], [-5.781, 7.708, 3.406], [-5.781, 11.561, 3.406], [0.0, 0.0, 4.769], [0.0, 3.854, 4.769], [-3.854, 11.561, 4.769], [-7.708, 11.561, 4.769], [0.0, 7.708, 4.769], [-3.854, 7.708, 4.769], [-0.013, 1.922, 6.183], [0.003, 5.779, 6.188], [-7.792, 9.655, 6.179], [-7.667, 13.51, 6.175], [-3.786, 5.755, 6.06], [-3.86, 9.637, 6.07], [-1.869, 9.543, 7.31], [1.949, 1.949, 7.451], [-5.788, 9.618, 7.404], [-1.955, 5.84, 7.564], [-1.933, 2.02, 7.604], [-5.824, 13.422, 7.698], [-5.667, 7.612, 8.565], [-2.153, 7.812, 8.836], [-5.752, 11.41, 8.943], [-2.047, 3.954, 8.999], [1.797, 4.374, 9.506], [-9.75, 11.326, 9.491], [2.128, 2.052, 9.835], [-3.527, 10.803, 9.978], [-4.076, 8.176, 10.092], [-0.28, 7.486, 10.112], [-0.304, 4.652, 10.455], [-0.068, 0.297, 10.728], [-6.843, 10.268, 10.831], [-4.109, 5.872, 10.916], [-1.905, 2.382, 10.999], [-5.157, 12.381, 11.224], [-7.455, 13.242, 11.519], [-8.992, 11.237, 11.695], [-6.164, 8.182, 11.973], [0.43, 2.701, 11.921], [-1.522, 6.411, 12.044], [-4.105, 9.865, 12.224], [-3.722, 7.149, 13.012], [-9.294, 13.47, 13.353], [-0.699, 4.46, 13.411], [-6.622, 10.798, 13.363], [-11.334, 11.582, 13.584], [1.243, 6.458, 13.536], [-1.923, 9.423, 13.545], [-4.504, 12.553, 13.737], [-1.2, 7.07, 14.569], [-9.001, 11.034, 14.891], [1.732, 4.201, 14.933], [-5.902, 8.011, 14.876], [-3.142, 5.133, 14.91], [-0.159, 2.255, 15.118], [-7.055, 12.952, 15.099], [-4.276, 10.179, 14.978], [1.199, 6.564, 16.41], [-1.816, 9.36, 16.274], [-4.592, 12.581, 16.58], [-7.525, 15.303, 16.557], [-0.785, 4.686, 16.296], [-3.636, 7.458, 16.3], [-6.554, 10.584, 16.353], [-9.409, 13.376, 16.504], [-0.415, 2.12, 18.119], [-3.276, 5.124, 17.816], [-5.913, 8.011, 17.68], [-8.956, 11.146, 17.911], [1.496, 4.08, 17.849], [-1.254, 6.98, 17.723], [-4.09, 10.036, 17.771], [-6.98, 13.045, 18.121], [-0.877, 4.604, 19.206], [-3.564, 7.581, 19.254], [-6.52, 10.491, 19.087], [-9.483, 13.398, 19.509], [0.994, 6.601, 19.366], [-1.716, 9.493, 19.258], [-4.568, 12.394, 19.37], [-7.567, 15.304, 19.546]]}}, {"contact_face": "(100)", "contact_strains_percent": [-4.3, -4.3], "area_angstrom2": 74.3, "formula": "Ga45P50Pt51Sn15", "electron_barrier_eV": 1.2, "hole_barrier_eV": 1.04, "interface_energy_J_per_m2": 0.42, "k_mesh": [4, 4, 1], "largest_force_eV_per_angstrom": 0.116, "relaxation_settled": true, "thickest_mixed_layer_angstrom": 2.9, "contact_atoms": 66, "contact_atoms_over_3.6_angstrom_from_the_semiconductors": 34, "structure_from_the_learned_potential": {"lattice_angstrom": [[3.854, 7.707, 0.0], [-7.707, 3.854, 0.0], [5.406, 1.993, 40.542]], "species": ["Sn", "Sn", "Sn", "Sn", "Sn", "Pt", "Pt", "Pt", "Pt", "Pt", "Pt", "Pt", "P", "P", "P", "P", "Pt", "Pt", "Pt", "P", "Pt", "Ga", "Pt", "Ga", "Ga", "Ga", "Pt", "Ga", "P", "P", "P", "P", "P", "Ga", "Ga", "Ga", "Ga", "Ga", "P", "P", "P", "P", "P", "Ga", "Ga", "Ga", "Ga", "Ga", "P", "P", "P", "P", "P", "Ga", "Ga", "Ga", "Ga", "Ga", "P", "P", "P", "P", "P", "Ga", "Ga", "Ga", "Ga", "Ga", "P", "P", "P", "P", "P", "Ga", "Ga", "Ga", "Ga", "Ga", "P", "P", "P", "P", "P", "Ga", "Ga", "Ga", "Ga", "Ga", "P", "P", "P", "P", "P", "Ga", "Ga", "Ga", "Ga", "Ga", "P", "P", "P", "P", "P", "Ga", "Ga", "Ga", "Ga", "Ga", "Pt", "P", "Pt", "Pt", "P", "Pt", "Pt", "Pt", "P", "P", "Pt", "P", "Pt", "Pt", "Pt", "Pt", "Pt", "Pt", "Sn", "Sn", "Sn", "Sn", "Sn", "Pt", "Pt", "Pt", "Pt", "Pt", "Pt", "Pt", "Pt", "Pt", "Pt", "Sn", "Sn", "Sn", "Sn", "Sn", "Pt", "Pt", "Pt", "Pt", "Pt", "Pt", "Pt", "Pt", "Pt", "Pt", "Pt", "Pt", "Pt", "Pt", "Pt"], "cartesian_positions_angstrom": [[-5.41, 6.585, -16.948], [-2.114, 8.673, -16.925], [3.243, 7.809, -16.881], [-2.725, 3.248, -16.663], [0.246, 5.49, -16.858], [-2.413, 5.986, -16.709], [0.588, 8.236, -16.721], [-5.429, 3.823, -16.537], [-3.551, 9.803, -15.054], [0.755, 3.671, -14.937], [0.391, 0.975, -14.604], [-4.078, 7.034, -14.581], [-5.035, 4.926, -14.442], [-2.015, 5.92, -14.404], [0.52, 8.375, -14.402], [2.306, 5.116, -14.014], [-4.257, 2.878, -13.895], [0.191, 6.178, -13.671], [-1.655, 3.741, -13.511], [-1.435, 1.415, -13.329], [-1.773, 8.136, -13.234], [-2.658, 10.465, -12.8], [2.042, 5.331, -11.778], [-3.636, 7.656, -11.709], [-3.395, 3.748, -11.709], [-0.034, 3.891, -11.631], [3.31, 7.791, -11.567], [-0.203, 7.623, -11.43], [-3.811, 5.704, -10.364], [0.011, 1.933, -10.308], [-3.748, 1.916, -10.225], [-3.921, 9.806, -10.178], [-0.013, 5.747, -10.073], [-5.762, 5.745, -8.978], [-1.869, 9.647, -8.907], [-1.85, 1.924, -8.845], [-2.012, 5.753, -8.819], [1.937, 5.792, -8.712], [-5.775, 3.86, -7.533], [-1.948, 7.72, -7.522], [-5.763, 7.641, -7.515], [-1.932, 3.84, -7.47], [1.931, 7.744, -7.44], [-0.016, 7.715, -6.127], [-3.862, 3.851, -6.127], [-3.859, 7.707, -6.129], [0.018, 0.003, -6.124], [0.015, 3.85, -6.135], [-3.854, 1.927, -4.769], [-3.854, 5.781, -4.769], [-3.854, 9.634, -4.769], [0.0, 1.927, -4.769], [0.0, 5.781, -4.769], [1.927, 5.781, -3.406], [-1.927, 1.927, -3.406], [-1.927, 5.781, -3.406], [-1.927, 9.634, -3.406], [-5.781, 5.781, -3.406], [1.927, 7.708, -2.044], [-1.927, 3.854, -2.044], [-1.927, 7.708, -2.044], [-5.781, 3.854, -2.044], [1.927, 3.854, -2.044], [-3.854, 7.708, -0.681], [0.0, 0.0, -0.681], [0.0, 3.854, -0.681], [0.0, 7.708, -0.681], [-3.854, 3.854, -0.681], [-3.854, 9.634, 0.681], [0.0, 1.927, 0.681], [0.0, 5.781, 0.681], [0.0, 9.634, 0.681], [-3.854, 5.781, 0.681], [-1.927, 5.781, 2.044], [-1.927, 9.634, 2.044], [-5.781, 5.781, 2.044], [1.927, 5.781, 2.044], [-1.927, 1.927, 2.044], [-1.927, 7.708, 3.406], [-5.781, 3.854, 3.406], [1.927, 3.854, 3.406], [1.927, 7.708, 3.406], [-1.927, 3.854, 3.406], [0.0, 3.854, 4.769], [0.0, 7.708, 4.769], [-3.854, 3.854, 4.769], [-3.854, 7.708, 4.769], [-3.854, 11.561, 4.769], [-0.015, 5.767, 6.153], [0.01, 9.634, 6.104], [-3.854, 5.769, 6.143], [-3.864, 9.647, 6.119], [0.0, 1.934, 6.155], [-1.917, 9.657, 7.438], [-1.942, 1.943, 7.494], [-1.936, 5.755, 7.534], [-5.775, 5.75, 7.53], [1.921, 5.8, 7.501], [-5.606, 7.706, 8.786], [-1.784, 7.744, 8.807], [-2.264, 3.821, 8.911], [-5.829, 3.798, 8.902], [1.91, 7.756, 8.878], [-3.651, 7.89, 10.113], [-3.906, 11.25, 10.184], [0.02, 7.981, 10.284], [-4.134, 3.542, 10.556], [-0.812, 3.441, 10.624], [1.452, 4.042, 10.988], [0.294, 6.001, 11.512], [-4.187, 9.502, 11.907], [-0.032, 9.428, 12.291], [-5.678, 6.189, 12.531], [-3.283, 6.904, 12.479], [-6.825, 4.204, 12.386], [-4.203, 4.396, 12.962], [-2.197, 8.912, 12.878], [-1.416, 5.563, 12.872], [-1.694, 3.239, 12.86], [-1.138, 1.015, 13.048], [1.334, 6.967, 13.319], [0.973, 4.067, 13.618], [-0.589, 5.841, 15.12], [-2.54, 8.832, 15.211], [-3.136, 3.344, 15.343], [2.998, 8.024, 15.29], [-5.882, 3.769, 15.234], [-3.231, 6.106, 15.283], [0.161, 8.45, 15.317], [2.456, 5.254, 15.405], [-0.434, 2.991, 15.509], [-1.735, 4.559, 17.448], [-4.079, 7.596, 17.353], [1.291, 6.837, 17.287], [-1.0, 9.926, 17.459], [0.586, 1.414, 17.407], [-4.457, 4.9, 17.336], [0.963, 4.152, 17.491], [-1.39, 7.236, 17.448], [-3.704, 10.289, 17.466], [-2.141, 1.825, 17.479], [-2.89, 6.063, 19.561], [2.486, 5.287, 19.572], [0.152, 8.39, 19.548], [-6.016, 3.745, 19.522], [-0.574, 2.98, 19.547], [-3.27, 3.404, 19.542], [-5.558, 6.426, 19.489], [-0.176, 5.724, 19.558], [-2.565, 8.73, 19.562], [2.794, 7.952, 19.535], [-1.738, 4.509, 21.697], [-4.057, 7.607, 21.719], [1.33, 6.838, 21.762], [-1.011, 9.938, 21.576], [0.563, 1.438, 21.557], [-4.44, 4.89, 21.675], [0.968, 4.164, 21.687], [-1.383, 7.207, 21.73], [-3.695, 10.29, 21.7], [-2.154, 1.821, 21.706]]}, "structure_relaxed_in_r2scan": {"lattice_angstrom": [[3.854, 7.707, 0.0], [-7.707, 3.854, 0.0], [5.395, 1.882, 40.51]], "species": ["Sn", "Sn", "Sn", "Sn", "Sn", "Pt", "Pt", "Pt", "Pt", "Pt", "Pt", "Pt", "P", "P", "P", "P", "Pt", "Pt", "Pt", "P", "Pt", "Ga", "Pt", "Ga", "Ga", "Ga", "Pt", "Ga", "P", "P", "P", "P", "P", "Ga", "Ga", "Ga", "Ga", "Ga", "P", "P", "P", "P", "P", "Ga", "Ga", "Ga", "Ga", "Ga", "P", "P", "P", "P", "P", "Ga", "Ga", "Ga", "Ga", "Ga", "P", "P", "P", "P", "P", "Ga", "Ga", "Ga", "Ga", "Ga", "P", "P", "P", "P", "P", "Ga", "Ga", "Ga", "Ga", "Ga", "P", "P", "P", "P", "P", "Ga", "Ga", "Ga", "Ga", "Ga", "P", "P", "P", "P", "P", "Ga", "Ga", "Ga", "Ga", "Ga", "P", "P", "P", "P", "P", "Ga", "Ga", "Ga", "Ga", "Ga", "Pt", "P", "Pt", "Pt", "P", "Pt", "Pt", "Pt", "P", "P", "Pt", "P", "Pt", "Pt", "Pt", "Pt", "Pt", "Pt", "Sn", "Sn", "Sn", "Sn", "Sn", "Pt", "Pt", "Pt", "Pt", "Pt", "Pt", "Pt", "Pt", "Pt", "Pt", "Sn", "Sn", "Sn", "Sn", "Sn", "Pt", "Pt", "Pt", "Pt", "Pt", "Pt", "Pt", "Pt", "Pt", "Pt", "Pt", "Pt", "Pt", "Pt", "Pt"], "cartesian_positions_angstrom": [[-5.392, 6.658, -16.939], [-2.106, 8.743, -16.865], [3.238, 7.852, -16.85], [-2.613, 3.317, -16.42], [0.264, 5.562, -16.807], [-2.416, 6.05, -16.739], [0.592, 8.326, -16.748], [-5.416, 3.863, -16.591], [-3.557, 9.835, -14.973], [0.751, 3.684, -14.905], [0.377, 1.011, -14.6], [-4.068, 6.996, -14.557], [-5.059, 4.934, -14.471], [-1.981, 5.915, -14.423], [0.518, 8.418, -14.421], [2.326, 5.095, -13.995], [-4.329, 2.895, -13.894], [0.238, 6.212, -13.711], [-1.707, 3.698, -13.588], [-1.451, 1.385, -13.315], [-1.77, 8.125, -13.199], [-2.645, 10.436, -12.694], [2.036, 5.262, -11.774], [-3.661, 7.588, -11.735], [-3.385, 3.719, -11.715], [-0.109, 3.87, -11.663], [3.265, 7.785, -11.547], [-0.184, 7.61, -11.425], [-3.822, 5.661, -10.373], [0.019, 1.938, -10.311], [-3.747, 1.901, -10.223], [-3.948, 9.79, -10.196], [-0.014, 5.728, -10.094], [-5.764, 5.738, -8.984], [-1.885, 9.632, -8.922], [-1.844, 1.921, -8.849], [-2.017, 5.733, -8.84], [1.917, 5.789, -8.722], [-5.778, 3.85, -7.542], [-1.944, 7.706, -7.535], [-5.764, 7.639, -7.515], [-1.929, 3.836, -7.469], [1.933, 7.739, -7.44], [-0.02, 7.712, -6.135], [-3.866, 3.847, -6.136], [-3.854, 7.706, -6.138], [0.023, -0.0, -6.13], [0.014, 3.849, -6.137], [-3.854, 1.927, -4.769], [-3.854, 5.781, -4.769], [-3.854, 9.634, -4.769], [0.0, 1.927, -4.769], [0.0, 5.781, -4.769], [1.927, 5.781, -3.406], [-1.927, 1.927, -3.406], [-1.927, 5.781, -3.406], [-1.927, 9.634, -3.406], [-5.781, 5.781, -3.406], [1.927, 7.708, -2.044], [-1.927, 3.854, -2.044], [-1.927, 7.708, -2.044], [-5.781, 3.854, -2.044], [1.927, 3.854, -2.044], [-3.854, 7.708, -0.681], [0.0, 0.0, -0.681], [0.0, 3.854, -0.681], [0.0, 7.708, -0.681], [-3.854, 3.854, -0.681], [-3.854, 9.634, 0.681], [0.0, 1.927, 0.681], [0.0, 5.781, 0.681], [0.0, 9.634, 0.681], [-3.854, 5.781, 0.681], [-1.927, 5.781, 2.044], [-1.927, 9.634, 2.044], [-5.781, 5.781, 2.044], [1.927, 5.781, 2.044], [-1.927, 1.927, 2.044], [-1.927, 7.708, 3.406], [-5.781, 3.854, 3.406], [1.927, 3.854, 3.406], [1.927, 7.708, 3.406], [-1.927, 3.854, 3.406], [0.0, 3.854, 4.769], [0.0, 7.708, 4.769], [-3.854, 3.854, 4.769], [-3.854, 7.708, 4.769], [-3.854, 11.561, 4.769], [-0.017, 5.77, 6.148], [0.015, 9.633, 6.108], [-3.846, 5.77, 6.144], [-3.866, 9.65, 6.119], [-0.002, 1.931, 6.153], [-1.918, 9.649, 7.436], [-1.941, 1.949, 7.508], [-1.931, 5.739, 7.543], [-5.774, 5.742, 7.518], [1.913, 5.806, 7.498], [-5.607, 7.706, 8.761], [-1.797, 7.736, 8.805], [-2.241, 3.818, 8.945], [-5.801, 3.799, 8.888], [1.887, 7.755, 8.892], [-3.667, 7.901, 10.106], [-3.894, 11.268, 10.132], [-0.012, 7.985, 10.304], [-4.113, 3.533, 10.572], [-0.762, 3.4, 10.661], [1.491, 4.082, 10.981], [0.304, 6.015, 11.519], [-4.132, 9.537, 11.869], [-0.038, 9.428, 12.352], [-5.609, 6.25, 12.56], [-3.233, 6.91, 12.483], [-6.79, 4.309, 12.256], [-4.182, 4.405, 12.979], [-2.189, 8.914, 12.888], [-1.353, 5.562, 12.921], [-1.71, 3.223, 12.891], [-1.057, 1.022, 13.08], [1.394, 7.0, 13.288], [0.942, 4.09, 13.609], [-0.521, 5.833, 15.16], [-2.578, 8.808, 15.224], [-3.204, 3.34, 15.373], [3.013, 8.009, 15.323], [-5.903, 3.77, 15.195], [-3.205, 6.082, 15.309], [0.143, 8.458, 15.255], [2.462, 5.251, 15.358], [-0.473, 2.985, 15.497], [-1.77, 4.546, 17.461], [-4.104, 7.601, 17.335], [1.286, 6.834, 17.245], [-1.033, 9.919, 17.435], [0.535, 1.417, 17.427], [-4.503, 4.898, 17.343], [0.934, 4.153, 17.458], [-1.4, 7.239, 17.41], [-3.72, 10.279, 17.487], [-2.188, 1.822, 17.476], [-2.912, 6.058, 19.552], [2.468, 5.283, 19.593], [0.134, 8.369, 19.55], [-6.029, 3.738, 19.524], [-0.586, 2.98, 19.554], [-3.282, 3.381, 19.548], [-5.576, 6.448, 19.478], [-0.195, 5.709, 19.524], [-2.584, 8.717, 19.576], [2.776, 7.954, 19.537], [-1.739, 4.503, 21.711], [-4.068, 7.629, 21.787], [1.328, 6.826, 21.727], [-0.987, 9.929, 21.574], [0.579, 1.44, 21.556], [-4.442, 4.895, 21.628], [0.955, 4.164, 21.699], [-1.401, 7.197, 21.716], [-3.683, 10.291, 21.713], [-2.136, 1.808, 21.706]]}}], "notes_on_the_results": {"notes": ["in cells 2 and 4 the two interfaces together are rich in the semiconductor's anions, as the search could choose among a face's endings and add atoms; a real contact with fewer to draw on could have another barrier", "in 3 of its 4 cells the two crystals have mixed, so the interface isn't abrupt: the barrier there is that of the mixed layer found, and not of the contact's own crystal and face, and the interface energy includes the heat of that reaction, as far as this thin cell and short search let it go", "the search could add or remove atoms at the chemical potentials given, as if from a reservoir, and the interface energy includes what that gained; had the two crystals been their only source, with pure elements left over, the same cells would give 0.78 J/m², or less if those elements reacted in turn"]}, "run_times": ["structure search with the learned potential PET-MAD, 4 runs (121 to 177 atoms): 745 to 920 s each on 16 vCPUs (AMD EPYC).", "r²SCAN relaxation in our DFT code, 4 runs (121 to 177 atoms): 159 to 1,242 s each on 16 vCPUs (AMD EPYC, Intel Xeon).", "r²SCAN single point in our DFT code (177 atoms): 1,028 s on 16 vCPUs (AMD EPYC).", "r²SCAN single point in our DFT code (121 atoms): 149 s on 16 vCPUs (AMD EPYC).", "r²SCAN single point in our DFT code, 2 runs (161 to 175 atoms): 164 to 187 s each on 60 vCPUs (AMD EPYC, Intel Xeon)."]}